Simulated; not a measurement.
{"formula": "Li2Se", "space_group": "Fm-3m", "property": "relaxed structure and ground state", "method": {"name": "PBE", "program": "dft", "in_general": "The crystal is relaxed with density functional theory in a plane-wave PAW code, using PBE, a GGA functional, with spin. DFT starts from a learned potential's guess (PET-MAD or PET-OMat) where that lies near the starting structure, and from the starting structure too where the guess goes far. A few collinear magnetic orders are tried wherever a moment survives, and the relaxation keeps the starting symmetry unless such an order lowers it. All this is at 0 K, for perfectly ordered crystals, without zero-point energy, spin–orbit coupling, a Hubbard U or long-range dispersion forces."}, "values": {"volume_Å3_per_atom": 18.06, "density_g_per_cm3": 2.85, "formation_energy_eV_per_atom": -1.271, "band_gap_eV": 2.98, "least_direct_gap_eV": 3.38, "magnetic_order": "none"}, "structure": {"cell": {"a": 6.007}, "sites": [["Li", "8c", 0.25, 0.25, 0.25], ["Se", "4a", 0, 0, 0]], "relaxed_in": "PBE", "starting_structure": "a measured one from the Crystallography Open Database", "before_relaxation": {"space_group": "Fm-3m", "cell": {"a": 6.005}, "sites": [["Li", "8c", 0.25, 0.25, 0.25], ["Se", "4a", 0, 0, 0]]}}, "measured": ["Measured at an unlisted temperature: a = 6.005 Å (Zintl et al., Zeitschrift für Elektrochemie und angewandte physikalische Chemie 40, 588, 1934; COD 1011373). Cells that old were often given in kX units, and so may be 0.2% too short. The relaxed volume is 0.1% larger."], "notes_on_the_results": {"notes": ["Relaxed Li₂Se: space group Fm-3m, 3 atoms in the primitive cell, 18.06 Å³ per atom, 2.85 g/cm³", "Neighbours: Li has 4 Se at 2.60 Å [LiSe₄ tetrahedron]. Se has 8 Li at 2.60 Å [SeLi₈ cube]. The shortest Li–Li distance is 3.00 Å.", "Formation energy: −1.271 eV per atom, from bcc Li (space group Im-3m) and trigonal Se (space group P3_121).", "Magnetism: no moments survive from a start with parallel spins.", "Band gap (PBE): 2.98 eV, indirect, from Γ to X. The least direct gap is 3.38 eV, at Γ."]}, "run_times": {"this_calculation": ["PBE single point, 2 runs (3 atoms): 4 s (6×6×6 k-mesh, spin-polarised) and 6 s (9×9×9 k-mesh) on 4 vCPUs (Intel Xeon).", "PBE relaxation (3 atoms, 6×6×6 k-mesh, 5 steps): 5 s on 4 vCPUs (Intel Xeon).", "PBE single point with band energies, 2 runs (3 atoms, 6×6×6 k-mesh): 4 s (bands at 46 k-points) and 4 s (bands at 6 k-points) on 4 vCPUs (Intel Xeon).", "Together these used 92 vCPU-seconds."]}}